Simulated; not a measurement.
{"formula": "Ca2BN2H", "space_group": "Pnma", "property": "elastic stiffness", "method": {"name": "r²SCAN, from the stresses under strains of about 1% with the atoms relaxed, at 0 K", "program": "dft", "known_error": "In our tests of r²SCAN on semiconductors and insulators without moments, the bulk modulus was typically 6% from the measured one (167 crystals), and the shear modulus 4%, mostly too high (57)."}, "notes": ["The constants are the independent ones, in Voigt's notation, with x along a and y in the plane of a and b.", "The first three moduli are a polycrystal's, as Hill's means of Reuss's and Voigt's bounds, and they give the sound speeds and the Debye temperature. The hydrostatic bulk modulus is a single crystal's, in the limit of zero pressure. The minimum conductivity is Cahill's estimate of what vibrations alone would carry in the same solid fully disordered, at high temperature, and isn't the crystal's.", "An elastically stable crystal can still have unstable vibrations.", "The remaining notes are on the crystal's structure and ground state.", "The gap in r²SCAN is typically 20 to 30% too narrow, by our tests."], "structure": {"cell": {"a": 9.158, "b": 3.654, "c": 9.953}, "sites": [["Ca", "4c", 0.0264, 0.25, 0.1557], ["Ca", "4c", 0.1768, 0.25, 0.5241], ["B", "4c", 0.2344, 0.25, 0.8236], ["N", "4c", 0.1525, 0.25, 0.9359], ["N", "4c", 0.321, 0.25, 0.7171], ["H", "4c", 0.4592, 0.25, 0.104]], "relaxed_in": "r²SCAN", "starting_structure": "a measured one from the Crystallography Open Database"}, "values": {"bulk_modulus_GPa": 72.1, "shear_modulus_GPa": 26.5, "young_modulus_GPa": 70.9, "poisson_ratio": 0.34, "elastically_stable": true, "elastic_constants_GPa": {"C11": 106, "C12": 44.1, "C13": 66.9, "C22": 133, "C23": 34.2, "C33": 120, "C44": 10.2, "C55": 37.3, "C66": 33.4}, "density_g_per_cm3": 2.39, "hydrostatic_bulk_modulus_GPa": 72.1, "bulk_modulus_bounds_GPa": [72.1, 72.1], "shear_modulus_bounds_GPa": [22.7, 30.4], "universal_anisotropy_index": 1.7, "bulk_over_shear_modulus": 2.72, "young_moduli_along_x_y_z_GPa": [63.1, 114, 77.3], "linear_compressibilities_along_x_y_z_per_TPa": [4.71, 4.84, 4.32], "longitudinal_sound_speed_km_per_s": 6.7, "transverse_sound_speed_km_per_s": 3.33, "mean_sound_speed_km_per_s": 3.74, "debye_temperature_K": 463, "minimum_lattice_thermal_conductivity_W_per_m_K": 1.3}, "measured": ["Measured: density 2.365 g/cm³ (orthorhombic, calculated from X-ray cell)."], "ground_state": {"method": "r²SCAN", "program": "dft", "energy_above_hull_meV_per_atom": 0, "magnetic_order": "none"}, "run_times": {"this_property": ["r²SCAN relaxation in a fixed cell for the elastic constants, 7 runs (24 atoms, 72 k-points): from 12 s (2 steps) to 23 s (5 steps) on 16 vCPUs (AMD EPYC), summing to 2.0 min."]}}